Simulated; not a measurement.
{"subject": "A step of wet etching: the Si–O bond of SiF₃–OSi(OH)₃, attacked in water by acetic acid, with 3 further water molecules", "context": "The cluster is a free molecule that stands for one site of SiO₂, with no lattice to hold it. The etchant is met in etchants and developers with acetic acid. Clusters and etchants are crossed systematically, so this needn't be a workable etch, and one step's rate isn't a film's etch rate.", "cluster_smiles": "O[Si](O)(O)[O:2][Si:1](F)(F)F", "etchant_smiles": "[OH:3]C(C)=O", "numbered_atoms": "1 is the centre, 2 leaves it, and 3 or an atom like it attacks. Protons on N, O, S and halogens are free to move, so the names are of the starting forms.", "total_charge": 0, "method": {"search": "A learned potential (OrbMol-v2), with a correction for the solvent that we fitted to DFT, searched at random for the complexes, intermediates and saddles, with protons passing directly or by way of the other molecules. It kept only paths on which the named etchant breaks the named bond, though a water may bind the centre too, and which leave the cluster's other bonds whole. So an attack by another of the molecules, on another bond or on a capping group may be faster. Most of that search ran on a quicker network that we taught to copy the potential, which then refined the lowest. All structures are closed shells, so no path by way of radicals, or of the solid's own electrons and holes, was searched.", "structures_and_vibrations": "B3LYP-D4 in PySCF, in a C-PCM continuum of water with SMD's radii (but at least 2 Å for metals), then converged the lowest candidates, followed each saddle downhill to both its ends by relaxations in short steps, and gave the vibrations, by differences of its forces. Its basis is def2-SVP on H to F, and def2-TZVP on heavier atoms without the main groups' f functions, with diffuse functions on N, chalcogens and halogens. Every structure, vibration and energy here is from DFT or beyond. ", "energies": "Final energies are single points by PySCF, in the def2-TZVPD basis with density fitting, in SMD's continuum of water at 25 °C, with SMD18's radii for Br and I and at least 2 Å for each metal. Elements past Kr have def2's scalar-relativistic core potentials, and there is no other relativity, no spin–orbit coupling and no counterpoise correction. The second continuum is C-PCM, with 1.2 times the van der Waals radii (1.32 Å for H, and at least 2.4 Å for metals) and no surface tensions. The values in a vacuum are on the same structures. There most ions with two or more negative charges don't bind their last electrons, which only the basis holds in. CCSD(T) is a composite estimate of its basis limit in a vacuum, with ωB97M-V's solvation energy added: Hartree–Fock in quadruple zeta, MP2's correlation extrapolated from triple and quadruple zeta (both by PySCF), and Psi4's DLPNO-CCSD(T) less its local MP2 in triple zeta, with its normal cut-offs, but for a tight one on pairs and looser ones on triples. The bases are jun-cc-pV(n+d)Z for H, B to F and Al to Cl, cc-pwCVnZ for the d block, and aug-cc-pwCVnZ less its highest diffuse shell for the heavier p block, with core potentials from Cu on. The d block's outer cores and the heavier p block's d shells are correlated, and other cores are frozen. On 14 small reactions of ours, the local approximation was 0.014 eV (0.6% of their mean size) from canonical CCSD(T) on average, and at most 0.04 eV (3%), and bound every complex a little too weakly.", "charges_and_bond_orders": "Charges, Wiberg's bond orders (both in intrinsic atomic orbitals) and frontier levels are ωB97M-V's in SMD. Atoms are numbered by their lines in that point's own structure, and angles are in degrees.", "free_energies": "A free energy adds to each method's energy the zero-point and thermal terms of a rigid rotor and harmonic oscillator, with Grimme's free-rotor entropy for soft modes, at 1 mol/L. Each state is the lowest arrangement that was found for it, with no symmetry number or entropy of conformers, so values are for one bond. Changes of conformer and of hydrogen bonds, the moves of protons away from an intermediate's centre or within the reactants' and products' complexes, and a metal's uptake of water are all taken to be fast.", "barriers_and_rates": "The barrier is the largest rise in free energy along the path, from the separate reactants, their complex, or any intermediate that is reached before that rise's top. B3LYP-D4, with estimated thermal terms, judges which minima off the path are so reached. But where such a minimum seemed deep enough to raise the barrier, and its way in lay within about 30 kJ/mol of that top, ωB97M-V at 25 °C settles it for all methods. Every method's barrier is along the path that is lowest by ωB97M-V, which needn't be its own lowest. Rates are Eyring's, with no tunnelling or recrossing. The continuum is that of pure water at 25 °C at every temperature, which is a rough stand-in for a hot or concentrated bath, and its own entropy is counted in the energy. Bringing molecules together costs a gas's entropy here, so a barrier from the separate reactants probably grows too fast with temperature, by roughly 15 kJ/mol in 100 K, and these rates give no reliable activation energy."}, "known_errors": "These calculations missed their check against measurements, in every method. On 31 measured rates of molecules in water, ωB97M-V's barriers are 13 kJ/mol (17%) off on average, which is over a hundredfold in rate. It orders 49 of 53 clearly different pairs of molecules' rates rightly, but its differences are about as far off as the measured ones are large. Against 19 etch rates of Si, Ge and their compounds, each taken as one site's barrier, it's 27 kJ/mol (30%) off, and orders only 16 of 21 clear pairs rightly, so it doesn't predict selectivities. Its 22 activation energies are 30 kJ/mol (51%) too low on average. No molecule tested an oxidation, fluoride's attack on Si, or any bond of Si or Ge but Si–O, and nothing tested HfO₂, ZrO₂, a low-k film or any III–V compound but AlN. For Si–O bonds, ωB97M-V's barriers are 13 kJ/mol (19%) too high on average for four methylsiloxanes with H₃O⁺ and OH⁻, but 30 (30%) too low against six etch rates of silica. In our own tests, three new searches in place of the one, with an earlier and less thorough way of following them up, moved 102 barriers by 4 kJ/mol (6%) on average, 13 of them by over 10, and by at most 26. Converging and vibrating the structures again in a triple-zeta basis on every atom moved 21 smaller cases' barriers by 1.2 kJ/mol (1.4%) on average, and by at most 4. The forces leave out the grid's response. Adding it, on a finer grid, moved 34 structures' free energies by 0.3 kJ/mol on average (0.4% of a typical barrier), and by at most 3.", "separate_reactants": {"about": "The zero of every level is the cluster alone at 1 mol/L, and the etchant together with its waters at 1 mol/L, each in the continuum.", "cluster": {"centre": "Si6", "centre's_charge": 2.16, "centre's_neighbours": [{"atoms": "Si6–O5", "group": "O(Si), which leaves", "length_ang": 1.58, "bond_order": 0.79, "charge": -1.03, "hydrogen_bonds_accepted": 0}, {"atoms": "Si6–F7", "group": "F", "length_ang": 1.584, "bond_order": 0.66, "charge": -0.57, "hydrogen_bonds_accepted": 0, "angle_from_the_leaving_atom": 112}, {"atoms": "Si6–F8", "group": "F", "length_ang": 1.582, "bond_order": 0.67, "charge": -0.57, "hydrogen_bonds_accepted": 0, "angle_from_the_leaving_atom": 111}, {"atoms": "Si6–F9", "group": "F", "length_ang": 1.584, "bond_order": 0.66, "charge": -0.57, "hydrogen_bonds_accepted": 0, "angle_from_the_leaving_atom": 112}], "highest_filled_eV": -11.769, "lowest_empty_eV": 0.443, "imaginary_modes_counted_as_real_per_cm": ["36i"]}, "etchant_with_its_waters": {"molecules": "C₂H₄O₂ + 3 H₂O", "highest_filled_eV": -10.681}}, "mechanism": "associative: the centre takes a new group, and the bond breaks afterwards", "lowest_path_found": [{"point": "the reactants' complex", "molecules": "Si₂H₃O₄F₃ + C₂H₄O₂ + 3 H₂O", "free_energy_at_25_C_kJ_per_mol": {"ωB97M-V": 12.3, "PBE0-D3(BJ)": 11.1, "r²SCAN-D4": 7.6, "LC-ωPBE-D3(BJ)": 15.0, "ωB97M-V in C-PCM": 14.4}, "energy_without_thermal_terms_by_ωB97M-V_kJ_per_mol": -51.6, "centre": "Si6", "centre's_charge": 2.13, "centre's_neighbours": [{"atoms": "Si6–O5", "group": "O(Si), which leaves", "length_ang": 1.581, "bond_order": 0.79, "charge": -1.02, "hydrogen_bonds_accepted": 0}, {"atoms": "Si6–F7", "group": "F", "length_ang": 1.583, "bond_order": 0.66, "charge": -0.56, "hydrogen_bonds_accepted": 0, "angle_from_the_leaving_atom": 112}, {"atoms": "Si6–F8", "group": "F", "length_ang": 1.593, "bond_order": 0.65, "charge": -0.57, "hydrogen_bonds_accepted": 0, "angle_from_the_leaving_atom": 110}, {"atoms": "Si6–F9", "group": "F", "length_ang": 1.584, "bond_order": 0.66, "charge": -0.56, "hydrogen_bonds_accepted": 0, "angle_from_the_leaving_atom": 115}], "imaginary_modes_counted_as_real_per_cm": ["5i"]}, {"point": "saddle 1", "what": "Between the two ends of its descents, Si6–O13 forms.", "unstable_mode_per_cm": "134i", "that_mode_mostly_changes": ["Si6–O13"], "free_energy_at_25_C_kJ_per_mol": {"ωB97M-V": 16.2, "PBE0-D3(BJ)": 21.5, "r²SCAN-D4": 13.6, "LC-ωPBE-D3(BJ)": 20.7, "ωB97M-V in C-PCM": 25.7}, "energy_without_thermal_terms_by_ωB97M-V_kJ_per_mol": -48.5, "centre": "Si6", "centre's_charge": 2.08, "centre's_neighbours": [{"atoms": "Si6–O5", "group": "O(Si), which leaves", "length_ang": 1.596, "bond_order": 0.76, "charge": -1.02, "hydrogen_bonds_accepted": 0}, {"atoms": "Si6–F7", "group": "F", "length_ang": 1.604, "bond_order": 0.63, "charge": -0.57, "hydrogen_bonds_accepted": 0, "angle_from_the_leaving_atom": 117}, {"atoms": "Si6–F8", "group": "F", "length_ang": 1.597, "bond_order": 0.64, "charge": -0.57, "hydrogen_bonds_accepted": 0, "angle_from_the_leaving_atom": 120}, {"atoms": "Si6–F9", "group": "F", "length_ang": 1.624, "bond_order": 0.6, "charge": -0.6, "hydrogen_bonds_accepted": 0, "angle_from_the_leaving_atom": 101}, {"atoms": "Si6–O13", "group": "O(C)", "length_ang": 2.254, "bond_order": 0.22, "charge": -0.57, "hydrogen_bonds_accepted": 0, "angle_from_the_leaving_atom": 82}]}, {"point": "intermediate 1", "what": "an adduct", "molecules": "Si₂C₂H₇O₆F₃ + 3 H₂O", "free_energy_at_25_C_kJ_per_mol": {"ωB97M-V": 15.5, "PBE0-D3(BJ)": 17.1, "r²SCAN-D4": 10.3, "LC-ωPBE-D3(BJ)": 15.7, "ωB97M-V in C-PCM": 24.4}, "energy_without_thermal_terms_by_ωB97M-V_kJ_per_mol": -52.0, "centre": "Si6", "centre's_charge": 2.04, "centre's_neighbours": [{"atoms": "Si6–O5", "group": "O(Si), which leaves", "length_ang": 1.621, "bond_order": 0.72, "charge": -1.03, "hydrogen_bonds_accepted": 0}, {"atoms": "Si6–F7", "group": "F", "length_ang": 1.631, "bond_order": 0.59, "charge": -0.58, "hydrogen_bonds_accepted": 1, "angle_from_the_leaving_atom": 118}, {"atoms": "Si6–F8", "group": "F", "length_ang": 1.621, "bond_order": 0.61, "charge": -0.59, "hydrogen_bonds_accepted": 0, "angle_from_the_leaving_atom": 120}, {"atoms": "Si6–F9", "group": "F", "length_ang": 1.659, "bond_order": 0.56, "charge": -0.62, "hydrogen_bonds_accepted": 0, "angle_from_the_leaving_atom": 96}, {"atoms": "Si6–O13", "group": "O(C)", "length_ang": 1.893, "bond_order": 0.4, "charge": -0.58, "hydrogen_bonds_accepted": 0, "angle_from_the_leaving_atom": 89}]}, {"point": "saddle 2", "what": "Between the two ends of its descents, Si6–O15 forms.", "unstable_mode_per_cm": "83i", "that_mode_mostly_changes": ["Si6–O15"], "free_energy_at_25_C_kJ_per_mol": {"ωB97M-V": 40.5, "PBE0-D3(BJ)": 47.0, "r²SCAN-D4": 38.7, "LC-ωPBE-D3(BJ)": 43.4, "ωB97M-V in C-PCM": 52.9}, "energy_without_thermal_terms_by_ωB97M-V_kJ_per_mol": -28.6, "centre": "Si6", "centre's_charge": 2.0, "centre's_neighbours": [{"atoms": "Si6–O5", "group": "O(Si), which leaves", "length_ang": 1.643, "bond_order": 0.68, "charge": -1.03, "hydrogen_bonds_accepted": 0}, {"atoms": "Si6–F7", "group": "F", "length_ang": 1.636, "bond_order": 0.59, "charge": -0.6, "hydrogen_bonds_accepted": 0, "angle_from_the_leaving_atom": 150}, {"atoms": "Si6–F8", "group": "F", "length_ang": 1.671, "bond_order": 0.54, "charge": -0.6, "hydrogen_bonds_accepted": 1, "angle_from_the_leaving_atom": 95}, {"atoms": "Si6–F9", "group": "F", "length_ang": 1.619, "bond_order": 0.6, "charge": -0.6, "hydrogen_bonds_accepted": 0, "angle_from_the_leaving_atom": 106}, {"atoms": "Si6–O10", "group": "O(C)", "length_ang": 1.888, "bond_order": 0.41, "charge": -0.55, "hydrogen_bonds_accepted": 0, "angle_from_the_leaving_atom": 87}, {"atoms": "Si6–O15", "group": "OH₂", "length_ang": 2.611, "bond_order": 0.1, "charge": -0.7, "hydrogen_bonds_accepted": 1, "angle_from_the_leaving_atom": 77}], "other_imaginary_modes_counted_as_real_per_cm": ["27i"]}, {"point": "intermediate 2", "what": "an adduct", "molecules": "Si₂C₂H₉O₇F₃ + 2 H₂O", "free_energy_at_25_C_kJ_per_mol": {"ωB97M-V": 17.2, "PBE0-D3(BJ)": 25.6, "r²SCAN-D4": 15.5, "LC-ωPBE-D3(BJ)": 16.7, "ωB97M-V in C-PCM": 29.0}, "energy_without_thermal_terms_by_ωB97M-V_kJ_per_mol": -58.6, "centre": "Si6", "centre's_charge": 1.95, "centre's_neighbours": [{"atoms": "Si6–O5", "group": "O(Si), which leaves", "length_ang": 1.752, "bond_order": 0.53, "charge": -1.01, "hydrogen_bonds_accepted": 1}, {"atoms": "Si6–F7", "group": "F", "length_ang": 1.668, "bond_order": 0.54, "charge": -0.63, "hydrogen_bonds_accepted": 0, "angle_from_the_leaving_atom": 172}, {"atoms": "Si6–F8", "group": "F", "length_ang": 1.681, "bond_order": 0.52, "charge": -0.61, "hydrogen_bonds_accepted": 1, "angle_from_the_leaving_atom": 93}, {"atoms": "Si6–F9", "group": "F", "length_ang": 1.668, "bond_order": 0.54, "charge": -0.63, "hydrogen_bonds_accepted": 0, "angle_from_the_leaving_atom": 93}, {"atoms": "Si6–O10", "group": "O(C)", "length_ang": 1.921, "bond_order": 0.39, "charge": -0.55, "hydrogen_bonds_accepted": 0, "angle_from_the_leaving_atom": 89}, {"atoms": "Si6–O15", "group": "OH₂", "length_ang": 1.831, "bond_order": 0.45, "charge": -0.72, "hydrogen_bonds_accepted": 0, "angle_from_the_leaving_atom": 88}], "imaginary_modes_counted_as_real_per_cm": ["32i"]}, {"point": "saddle 3", "what": "Between the two ends of its descents, Si6–O5 breaks and H24 moves from O13 to O5.", "unstable_mode_per_cm": "55i", "that_mode_mostly_changes": ["O5–Si6"], "free_energy_at_25_C_kJ_per_mol": {"ωB97M-V": 48.8, "PBE0-D3(BJ)": 53.8, "r²SCAN-D4": 41.7, "LC-ωPBE-D3(BJ)": 49.9, "ωB97M-V in C-PCM": 61.9}, "energy_without_thermal_terms_by_ωB97M-V_kJ_per_mol": -20.0, "centre": "Si6", "centre's_charge": 2.02, "centre's_neighbours": [{"atoms": "Si6–O5", "group": "OH(Si), which leaves", "length_ang": 2.996, "bond_order": 0.04, "charge": -0.92, "hydrogen_bonds_accepted": 0}, {"atoms": "Si6–F7", "group": "F", "length_ang": 1.612, "bond_order": 0.61, "charge": -0.59, "hydrogen_bonds_accepted": 0, "angle_from_the_leaving_atom": 175}, {"atoms": "Si6–F8", "group": "F", "length_ang": 1.665, "bond_order": 0.55, "charge": -0.61, "hydrogen_bonds_accepted": 0, "angle_from_the_leaving_atom": 79}, {"atoms": "Si6–F9", "group": "F", "length_ang": 1.639, "bond_order": 0.59, "charge": -0.59, "hydrogen_bonds_accepted": 0, "angle_from_the_leaving_atom": 76}, {"atoms": "Si6–O10", "group": "O(C)", "length_ang": 1.753, "bond_order": 0.54, "charge": -0.67, "hydrogen_bonds_accepted": 0, "angle_from_the_leaving_atom": 89}, {"atoms": "Si6–O15", "group": "OH₂", "length_ang": 1.731, "bond_order": 0.56, "charge": -0.73, "hydrogen_bonds_accepted": 0, "angle_from_the_leaving_atom": 71}], "other_imaginary_modes_counted_as_real_per_cm": ["16i"]}, {"point": "the products' complex", "molecules": "SiC₂H₅O₃F₃ + SiH₄O₄ + 2 H₂O", "free_energy_at_25_C_kJ_per_mol": {"ωB97M-V": 30.3, "PBE0-D3(BJ)": 32.2, "r²SCAN-D4": 25.2, "LC-ωPBE-D3(BJ)": 30.7, "ωB97M-V in C-PCM": 39.8}, "energy_without_thermal_terms_by_ωB97M-V_kJ_per_mol": -38.0, "centre": "Si6", "centre's_charge": 2.03, "centre's_neighbours": [{"atoms": "Si6–O5", "group": "OH(Si), which leaves", "length_ang": 3.908, "bond_order": 0, "charge": -0.93, "hydrogen_bonds_accepted": 0}, {"atoms": "Si6–F7", "group": "F", "length_ang": 1.664, "bond_order": 0.56, "charge": -0.62, "hydrogen_bonds_accepted": 0}, {"atoms": "Si6–F8", "group": "F", "length_ang": 1.626, "bond_order": 0.59, "charge": -0.58, "hydrogen_bonds_accepted": 1}, {"atoms": "Si6–F9", "group": "F", "length_ang": 1.619, "bond_order": 0.61, "charge": -0.59, "hydrogen_bonds_accepted": 0}, {"atoms": "Si6–O10", "group": "O(C)", "length_ang": 1.855, "bond_order": 0.43, "charge": -0.58, "hydrogen_bonds_accepted": 0}, {"atoms": "Si6–O15", "group": "OH", "length_ang": 1.651, "bond_order": 0.72, "charge": -0.87, "hydrogen_bonds_accepted": 1}]}], "barrier": {"at_25_C_kJ_per_mol": {"ωB97M-V": 48.8, "PBE0-D3(BJ)": 53.8, "r²SCAN-D4": 41.7, "LC-ωPBE-D3(BJ)": 49.9, "ωB97M-V in C-PCM": 61.9}, "range_over_the_methods_kJ_per_mol": 20.2, "that_range_as_percent_of_ωB97M-V's_barrier": 41, "by_ωB97M-V_it_runs": "from the separate reactants to saddle 3", "its_parts_by_ωB97M-V_kJ_per_mol": {"energy_in_a_vacuum": 13.8, "the_continuum": -33.8, "zero_point_energy": 7.2, "thermal_enthalpy": -4.4, "minus_T_times_entropy": 66.0}, "the_same_rise_by_the_structures'_B3LYP-D4_kJ_per_mol": 50.3}, "rates": [{"celsius": 25, "barrier_by_ωB97M-V_kJ_per_mol": 48.8, "log10_of_the_rate_per_second_with_1_mol_per_L_of_etchant": {"ωB97M-V": 4.2, "PBE0-D3(BJ)": 3.4, "r²SCAN-D4": 5.5, "LC-ωPBE-D3(BJ)": 4.0, "ωB97M-V in C-PCM": 1.9}, "log10_of_the_dilute_rate_constant_from_the_separate_reactants_by_ωB97M-V_L_per_mol_s": 4.2}, {"celsius": 80, "barrier_by_ωB97M-V_kJ_per_mol": 60.8, "log10_of_the_rate_per_second_with_1_mol_per_L_of_etchant": {"ωB97M-V": 3.9, "PBE0-D3(BJ)": 3.1, "r²SCAN-D4": 4.9, "LC-ωPBE-D3(BJ)": 3.7, "ωB97M-V in C-PCM": 1.9}}], "another_path": {"mechanism": "associative: the centre takes a new group, and the bond breaks afterwards", "points": ["the reactants' complex", "saddle 1", "intermediate 1", "saddle 2", "intermediate 2", {"point": "saddle 4", "what": "Between the two ends of its descents, H20 moves from O10 to O5.", "unstable_mode_per_cm": "197i", "that_mode_mostly_changes": ["O10–H20", "O5–H20"], "free_energy_at_25_C_kJ_per_mol": {"ωB97M-V": 25.6, "PBE0-D3(BJ)": 29.9, "r²SCAN-D4": 17.6, "LC-ωPBE-D3(BJ)": 23.9, "ωB97M-V in C-PCM": 38.0}, "energy_without_thermal_terms_by_ωB97M-V_kJ_per_mol": -48.6, "note": "By ωB97M-V, with the thermal terms, it lies under a neighbouring minimum, and so is no barrier from that side.", "centre": "Si6", "centre's_charge": 1.97, "centre's_neighbours": [{"atoms": "Si6–O5", "group": "OH(Si), which leaves", "length_ang": 1.865, "bond_order": 0.41, "charge": -0.89, "hydrogen_bonds_accepted": 0}, {"atoms": "Si6–F7", "group": "F", "length_ang": 1.658, "bond_order": 0.55, "charge": -0.63, "hydrogen_bonds_accepted": 0, "angle_from_the_leaving_atom": 175}, {"atoms": "Si6–F8", "group": "F", "length_ang": 1.663, "bond_order": 0.55, "charge": -0.63, "hydrogen_bonds_accepted": 0, "angle_from_the_leaving_atom": 89}, {"atoms": "Si6–F9", "group": "F", "length_ang": 1.662, "bond_order": 0.54, "charge": -0.62, "hydrogen_bonds_accepted": 0, "angle_from_the_leaving_atom": 89}, {"atoms": "Si6–O13", "group": "O(C)", "length_ang": 1.818, "bond_order": 0.47, "charge": -0.62, "hydrogen_bonds_accepted": 0, "angle_from_the_leaving_atom": 88}, {"atoms": "Si6–O15", "group": "OH₂", "length_ang": 1.862, "bond_order": 0.43, "charge": -0.7, "hydrogen_bonds_accepted": 0, "angle_from_the_leaving_atom": 87}], "other_changing_bonds": [{"atoms": "O5–H20", "length_ang": 1.113, "bond_order": 0.5}, {"atoms": "O10–H20", "length_ang": 1.316, "bond_order": 0.31}]}, {"point": "intermediate 3", "what": "an adduct", "molecules": "Si₂C₂H₉O₇F₃ + 2 H₂O", "free_energy_at_25_C_kJ_per_mol": {"ωB97M-V": 28.0, "PBE0-D3(BJ)": 37.1, "r²SCAN-D4": 25.9, "LC-ωPBE-D3(BJ)": 26.9, "ωB97M-V in C-PCM": 40.3}, "energy_without_thermal_terms_by_ωB97M-V_kJ_per_mol": -47.7, "centre": "Si6", "centre's_charge": 1.97, "centre's_neighbours": [{"atoms": "Si6–O5", "group": "OH(Si), which leaves", "length_ang": 1.872, "bond_order": 0.41, "charge": -0.85, "hydrogen_bonds_accepted": 0}, {"atoms": "Si6–F7", "group": "F", "length_ang": 1.661, "bond_order": 0.55, "charge": -0.63, "hydrogen_bonds_accepted": 0, "angle_from_the_leaving_atom": 175}, {"atoms": "Si6–F8", "group": "F", "length_ang": 1.665, "bond_order": 0.54, "charge": -0.63, "hydrogen_bonds_accepted": 0, "angle_from_the_leaving_atom": 87}, {"atoms": "Si6–F9", "group": "F", "length_ang": 1.661, "bond_order": 0.55, "charge": -0.63, "hydrogen_bonds_accepted": 0, "angle_from_the_leaving_atom": 90}, {"atoms": "Si6–O10", "group": "O(C)", "length_ang": 1.804, "bond_order": 0.48, "charge": -0.66, "hydrogen_bonds_accepted": 0, "angle_from_the_leaving_atom": 85}, {"atoms": "Si6–O15", "group": "OH₂", "length_ang": 1.861, "bond_order": 0.43, "charge": -0.71, "hydrogen_bonds_accepted": 0, "angle_from_the_leaving_atom": 88}]}, {"point": "saddle 5", "what": "Between the two ends of its descents, Si6–O5 breaks and H27 moves from O15 to O16.", "unstable_mode_per_cm": "75i", "that_mode_mostly_changes": ["O5–Si6"], "free_energy_at_25_C_kJ_per_mol": {"ωB97M-V": 55.9, "PBE0-D3(BJ)": 58.5, "r²SCAN-D4": 48.1, "LC-ωPBE-D3(BJ)": 58.4, "ωB97M-V in C-PCM": 66.4}, "energy_without_thermal_terms_by_ωB97M-V_kJ_per_mol": -20.0, "centre": "Si6", "centre's_charge": 2.02, "centre's_neighbours": [{"atoms": "Si6–O5", "group": "OH(Si), which leaves", "length_ang": 2.786, "bond_order": 0.07, "charge": -0.92, "hydrogen_bonds_accepted": 0}, {"atoms": "Si6–F7", "group": "F", "length_ang": 1.616, "bond_order": 0.6, "charge": -0.6, "hydrogen_bonds_accepted": 0, "angle_from_the_leaving_atom": 176}, {"atoms": "Si6–F8", "group": "F", "length_ang": 1.638, "bond_order": 0.59, "charge": -0.6, "hydrogen_bonds_accepted": 0, "angle_from_the_leaving_atom": 76}, {"atoms": "Si6–F9", "group": "F", "length_ang": 1.649, "bond_order": 0.57, "charge": -0.61, "hydrogen_bonds_accepted": 0, "angle_from_the_leaving_atom": 78}, {"atoms": "Si6–O13", "group": "O(C)", "length_ang": 1.761, "bond_order": 0.53, "charge": -0.65, "hydrogen_bonds_accepted": 0, "angle_from_the_leaving_atom": 90}, {"atoms": "Si6–O15", "group": "OH₂", "length_ang": 1.759, "bond_order": 0.53, "charge": -0.72, "hydrogen_bonds_accepted": 0, "angle_from_the_leaving_atom": 76}], "other_changing_bonds": [{"atoms": "O15–H27", "length_ang": 1.062, "bond_order": 0.58}, {"atoms": "O16–H27", "length_ang": 1.431, "bond_order": 0.24}]}, "the products' complex"], "barrier_at_25_C_kJ_per_mol": {"ωB97M-V": 55.9, "PBE0-D3(BJ)": 58.5, "r²SCAN-D4": 48.1, "LC-ωPBE-D3(BJ)": 58.4, "ωB97M-V in C-PCM": 66.4}}, "other_minima": [{"point": "intermediate 4", "what": "an adduct", "molecules": "Si₂H₅O₅F₃ + C₂H₄O₂ + 2 H₂O", "free_energy_at_25_C_kJ_per_mol": {"ωB97M-V": 10.1, "PBE0-D3(BJ)": 9.8, "r²SCAN-D4": 7.5, "LC-ωPBE-D3(BJ)": 9.9, "ωB97M-V in C-PCM": 17.4}, "energy_without_thermal_terms_by_ωB97M-V_kJ_per_mol": -62.7, "centre": "Si6", "centre's_charge": 2.05, "centre's_neighbours": [{"atoms": "Si6–O5", "group": "O(Si), which leaves", "length_ang": 1.622, "bond_order": 0.71, "charge": -1.03, "hydrogen_bonds_accepted": 0}, {"atoms": "Si6–F7", "group": "F", "length_ang": 1.623, "bond_order": 0.61, "charge": -0.59, "hydrogen_bonds_accepted": 0, "angle_from_the_leaving_atom": 118}, {"atoms": "Si6–F8", "group": "F", "length_ang": 1.623, "bond_order": 0.61, "charge": -0.59, "hydrogen_bonds_accepted": 0, "angle_from_the_leaving_atom": 118}, {"atoms": "Si6–F9", "group": "F", "length_ang": 1.661, "bond_order": 0.56, "charge": -0.63, "hydrogen_bonds_accepted": 0, "angle_from_the_leaving_atom": 96}, {"atoms": "Si6–O14", "group": "OH₂", "length_ang": 1.9, "bond_order": 0.4, "charge": -0.71, "hydrogen_bonds_accepted": 0, "angle_from_the_leaving_atom": 93}], "imaginary_modes_counted_as_real_per_cm": ["10i"]}, {"point": "intermediate 5", "what": "an adduct", "molecules": "Si₂H₄O₅F₃⁻ + C₂H₄O₂ + H₃O⁺ + H₂O", "free_energy_at_25_C_kJ_per_mol": {"ωB97M-V": 9.7, "PBE0-D3(BJ)": 8.9, "r²SCAN-D4": 3.1, "LC-ωPBE-D3(BJ)": 7.7, "ωB97M-V in C-PCM": 20.0}, "energy_without_thermal_terms_by_ωB97M-V_kJ_per_mol": -61.5, "centre": "Si6", "centre's_charge": 2.01, "centre's_neighbours": [{"atoms": "Si6–O5", "group": "O(Si), which leaves", "length_ang": 1.652, "bond_order": 0.67, "charge": -1.02, "hydrogen_bonds_accepted": 0}, {"atoms": "Si6–F7", "group": "F", "length_ang": 1.723, "bond_order": 0.47, "charge": -0.61, "hydrogen_bonds_accepted": 1, "angle_from_the_leaving_atom": 90}, {"atoms": "Si6–F8", "group": "F", "length_ang": 1.707, "bond_order": 0.51, "charge": -0.63, "hydrogen_bonds_accepted": 0, "angle_from_the_leaving_atom": 93}, {"atoms": "Si6–F9", "group": "F", "length_ang": 1.63, "bond_order": 0.61, "charge": -0.59, "hydrogen_bonds_accepted": 0, "angle_from_the_leaving_atom": 119}, {"atoms": "Si6–O14", "group": "OH", "length_ang": 1.677, "bond_order": 0.67, "charge": -0.86, "hydrogen_bonds_accepted": 1, "angle_from_the_leaving_atom": 120}], "imaginary_modes_counted_as_real_per_cm": ["19i"]}], "ways_into_side_wells": [{"from": "the reactants' complex", "to": "intermediate 5", "point": "saddle 6", "what": "Between the two ends of its descents, Si6–O15 forms and H20 moves from O15 to O14.", "unstable_mode_per_cm": "121i", "that_mode_mostly_changes": ["Si6–O15"], "free_energy_at_25_C_kJ_per_mol": {"ωB97M-V": 34.3, "PBE0-D3(BJ)": 36.4, "r²SCAN-D4": 31.6, "LC-ωPBE-D3(BJ)": 38.5, "ωB97M-V in C-PCM": 39.8}, "energy_without_thermal_terms_by_ωB97M-V_kJ_per_mol": -35.7, "centre": "Si6", "centre's_charge": 2.09, "centre's_neighbours": [{"atoms": "Si6–O5", "group": "O(Si), which leaves", "length_ang": 1.596, "bond_order": 0.74, "charge": -1.02, "hydrogen_bonds_accepted": 0}, {"atoms": "Si6–F7", "group": "F", "length_ang": 1.597, "bond_order": 0.64, "charge": -0.57, "hydrogen_bonds_accepted": 0, "angle_from_the_leaving_atom": 120}, {"atoms": "Si6–F8", "group": "F", "length_ang": 1.596, "bond_order": 0.65, "charge": -0.57, "hydrogen_bonds_accepted": 0, "angle_from_the_leaving_atom": 117}, {"atoms": "Si6–F9", "group": "F", "length_ang": 1.623, "bond_order": 0.61, "charge": -0.6, "hydrogen_bonds_accepted": 0, "angle_from_the_leaving_atom": 102}, {"atoms": "Si6–O15", "group": "OH₂", "length_ang": 2.286, "bond_order": 0.22, "charge": -0.7, "hydrogen_bonds_accepted": 1, "angle_from_the_leaving_atom": 82}], "other_imaginary_modes_counted_as_real_per_cm": ["18i"]}], "net_reaction": {"about": "That bond's reaction with the neutral reagent, between separate molecules in the continuum with no explicit water, each at 1 mol/L but for water, which is pure. Against eight measured equilibria, ωB97M-V's net reactions are 28 kJ/mol (109%) too favourable for the four in which HF replaces a borate's OH, and 6 (47%) off on average for the rest.", "smiles": "CC(=O)O + O[Si](O)(O)O[Si](F)(F)F >> CC(=O)O[Si](F)(F)F + O[Si](O)(O)O", "free_energy_at_25_C_kJ_per_mol": {"ωB97M-V": 39.1, "PBE0-D3(BJ)": 41.7, "r²SCAN-D4": 39.7, "LC-ωPBE-D3(BJ)": 42.9, "CCSD(T)": 39.7, "ωB97M-V in C-PCM": 40.5}, "energy_without_thermal_terms_by_ωB97M-V_kJ_per_mol": 41.7}, "other_saddles_or_held_points": {"about": "These are the structures' own B3LYP-D4 energies, with no thermal terms, above the reactants' complex. None is on the paths above.", "list": [{"between": ["intermediate 5", "intermediate 4"], "is_a_saddle": true, "energy_kJ_per_mol": 20.3, "changing_bonds_ang": ["O–H 1.29", "O–H 1.43", "O–H 1.06", "O–H 1.14"]}, {"between": ["intermediate 2", "an adduct"], "is_a_saddle": true, "energy_kJ_per_mol": 32.8, "changing_bonds_ang": ["O–H 1.15", "O–H 1.27"]}, {"between": ["the products' complex", "an adduct"], "is_a_saddle": true, "energy_kJ_per_mol": 51.9, "changing_bonds_ang": ["O–Si 2.68"]}]}, "starts_in_the_search": 7975, "series": ["Si–OSi(OH)₃, with OH or F on the centre, in which what changes is the number of F groups on the centre", "SiF–OSi(OH)₃, with F or OSi(OH)₃ on the centre, in which what changes is the number of OSi(OH)₃ groups on the centre", "SiF₃ bound to another Si through O, in which what changes is the group that leaves", "SiF₃ bound to a glass's dopant through O, in which what changes is the group that leaves", "MF₃–OM(OH)₃, in which what changes is the element M", "MF₃–OSi(OH)₃, in which what changes is the element M", "SiF₃–OSi(OH)₃ with each etchant"], "structures_ang": {"the separate cluster": ["O -0.281 1.280 1.276", "Si -0.908 -0.029 0.536", "O -2.305 0.234 -0.246", "O -1.263 -1.268 1.523", "O 0.275 -0.456 -0.522", "Si 1.671 -0.263 -1.237", "F 1.926 1.240 -1.670", "F 1.758 -1.148 -2.545", "F 2.882 -0.685 -0.307", "H -0.795 1.749 1.951", "H -2.367 0.950 -0.896", "H -0.592 -1.604 2.136"], "the reactants' complex": ["O 0.746 2.154 1.549", "Si 1.121 0.760 0.811", "O 2.613 0.330 1.247", "O 0.896 0.986 -0.795", "O 0.078 -0.441 1.272", "Si -1.245 -1.266 1.010", "F -1.247 -2.660 1.759", "F -2.502 -0.481 1.594", "F -1.593 -1.500 -0.518", "O -1.622 2.938 0.477", "C -2.143 2.619 -0.591", "C -3.551 2.977 -0.963", "O -1.517 1.907 -1.512", "O 1.242 -1.134 -2.293", "O 3.129 -2.304 1.431", "O 0.991 -2.887 -0.255", "H -0.086 2.567 1.207", "H 2.843 -0.632 1.333", "H 1.054 0.204 -1.414", "H 0.929 -3.835 -0.445", "H -3.958 3.715 -0.262", "H -3.588 3.358 -1.993", "H -4.162 2.060 -0.926", "H 2.130 -1.194 -2.676", "H -0.595 1.631 -1.228", "H 4.006 -2.568 1.107", "H 3.075 -2.657 2.334", "H 1.195 -1.858 -1.614", "H 1.759 -2.790 0.351"], "saddle 1": ["O -2.985 2.624 0.357", "Si -1.618 1.764 0.098", "O -0.742 2.744 -0.843", "O -0.837 1.406 1.484", "O -2.042 0.375 -0.670", "Si -1.787 -1.103 -1.215", "F -1.688 -2.282 -0.132", "F -0.971 -1.327 -2.570", "F -3.256 -1.481 -1.795", "O 2.250 -1.017 0.541", "C 1.235 -1.457 -0.155", "C 1.292 -2.908 -0.515", "O 0.296 -0.704 -0.455", "O 1.969 1.445 1.226", "O -0.943 -1.051 2.546", "O 1.883 2.356 -1.395", "H -3.689 2.229 0.891", "H 0.204 2.557 -1.060", "H 1.008 1.516 1.422", "H 2.128 -0.029 0.817", "H 0.742 -3.103 -1.443", "H 2.334 -3.244 -0.602", "H 0.814 -3.477 0.300", "H 2.062 1.883 0.350", "H -0.899 0.488 1.869", "H -0.056 -1.274 2.870", "H -1.117 -1.703 1.847", "H 2.323 3.140 -1.761", "H 2.090 1.633 -2.009"], "intermediate 1": ["O -2.987 2.573 0.373", "Si -1.585 1.774 0.096", "O -0.746 2.814 -0.818", "O -0.761 1.449 1.473", "O -1.942 0.379 -0.674", "Si -1.545 -1.141 -1.074", "F -1.633 -2.288 0.083", "F -0.845 -1.455 -2.502", "F -3.041 -1.552 -1.659", "O 2.234 -1.056 0.373", "C 1.209 -1.541 -0.224", "C 1.266 -2.976 -0.629", "O 0.201 -0.806 -0.424", "O 1.980 1.311 1.092", "O -1.135 -0.917 2.684", "O 1.901 2.497 -1.383", "H -3.717 2.099 0.797", "H 0.206 2.665 -1.037", "H 1.026 1.415 1.326", "H 2.106 -0.032 0.680", "H 0.827 -3.111 -1.626", "H 2.298 -3.342 -0.606", "H 0.661 -3.554 0.087", "H 2.076 1.815 0.250", "H -0.915 0.578 1.933", "H -0.310 -1.194 3.114", "H -1.300 -1.597 2.008", "H 2.363 3.319 -1.615", "H 2.109 1.873 -2.097"], "saddle 2": ["O 0.888 2.177 2.472", "Si -0.063 1.521 1.330", "O -0.493 2.762 0.376", "O -1.375 0.752 1.987", "O 0.655 0.349 0.476", "Si 1.271 -1.162 0.294", "F 1.042 -2.764 0.048", "F 1.456 -1.432 1.933", "F 2.837 -0.966 -0.067", "O 0.833 -0.999 -1.535", "C -0.204 -0.973 -2.240", "C -0.088 -0.742 -3.707", "O -1.393 -1.160 -1.772", "O 2.038 0.297 4.037", "O -1.270 -1.592 0.717", "O -1.674 2.122 -1.966", "H 1.334 1.554 3.105", "H -0.940 2.547 -0.485", "H -2.014 1.250 2.519", "H -1.419 -1.356 -0.761", "H 0.757 -0.074 -3.917", "H 0.119 -1.717 -4.181", "H -1.025 -0.345 -4.115", "H -1.000 1.982 -2.651", "H -2.107 1.257 -1.877", "H -1.561 -0.855 1.304", "H -1.574 -2.430 1.099", "H 2.987 0.429 4.184", "H 1.980 -0.434 3.391"], "intermediate 2": ["O 1.481 0.571 3.508", "Si 0.505 -0.452 2.694", "O -0.768 -0.665 3.694", "O 1.214 -1.898 2.346", "O 0.100 0.117 1.229", "Si 0.437 1.554 0.284", "F 0.683 2.801 -0.796", "F 1.886 1.846 1.084", "F -0.461 2.525 1.301", "O -1.174 1.243 -0.715", "C -1.871 0.220 -0.918", "C -2.964 0.242 -1.925", "O -1.653 -0.897 -0.299", "O 1.752 -2.028 -0.370", "O 1.280 0.472 -0.928", "O 0.622 0.703 -3.446", "H 1.974 1.192 2.943", "H -1.382 -1.397 3.530", "H 1.522 -2.478 3.058", "H 1.453 -0.502 -0.705", "H -3.738 -0.496 -1.681", "H -3.382 1.253 -2.005", "H -2.518 -0.026 -2.898", "H -0.915 -0.732 0.379", "H 1.652 -2.120 0.604", "H 0.898 -0.058 -3.982", "H 1.038 0.553 -1.904", "H 2.672 -2.266 -0.560", "H -0.346 0.724 -3.525"], "saddle 3": ["O 0.500 0.310 3.367", "Si 0.297 -1.098 2.562", "O -0.644 -1.946 3.594", "O 1.731 -1.858 2.260", "O -0.284 -0.940 1.062", "Si 0.545 1.664 -0.168", "F 1.111 3.024 -0.823", "F 1.772 1.424 0.932", "F -0.434 2.104 1.071", "O -0.849 1.571 -1.226", "C -2.021 0.989 -1.104", "C -2.982 1.330 -2.205", "O -2.305 0.219 -0.185", "O 2.910 -1.243 -0.150", "O 1.227 0.362 -1.083", "O -0.011 -0.961 -2.878", "H 0.927 1.023 2.865", "H -0.875 -2.861 3.375", "H 2.324 -2.051 3.002", "H 1.966 -0.270 -0.683", "H -3.954 0.851 -2.038", "H -3.099 2.423 -2.267", "H -2.557 0.991 -3.163", "H -1.142 -0.531 0.782", "H 2.574 -1.501 0.743", "H -0.559 -1.643 -2.457", "H 0.695 -0.135 -1.810", "H 3.776 -0.833 0.005", "H -0.638 -0.413 -3.379"], "the products' complex": ["O -1.971 0.645 0.849", "Si -1.568 1.839 -0.191", "O -2.565 1.821 -1.497", "O -1.701 3.194 0.717", "O -0.050 1.760 -0.768", "Si 0.980 -1.986 -1.189", "F 0.766 -2.915 -2.553", "F -0.210 -2.763 -0.398", "F 2.469 -2.573 -0.943", "O 1.156 -0.997 0.371", "C 2.012 -0.156 0.776", "C 3.260 0.169 0.031", "O 1.820 0.437 1.894", "O -0.408 -0.042 2.929", "O 0.690 -0.556 -1.963", "O -2.840 -1.687 -0.047", "H -2.320 -0.221 0.486", "H -3.522 1.820 -1.347", "H -1.395 4.036 0.349", "H 0.890 0.201 2.348", "H 3.725 1.072 0.441", "H 3.043 0.293 -1.038", "H 3.952 -0.681 0.137", "H 0.225 0.951 -1.262", "H -1.050 0.236 2.222", "H -3.283 -1.623 -0.908", "H 0.498 -0.620 -2.912", "H -0.575 0.543 3.685", "H -2.029 -2.198 -0.221"], "saddle 4": ["O 2.728 -2.755 -0.321", "Si 2.053 -1.285 -0.443", "O 2.860 -0.269 0.553", "O 2.010 -0.831 -1.997", "O 0.493 -1.216 0.131", "Si -0.230 -1.019 1.839", "F -0.898 -0.719 3.326", "F -1.072 -2.435 1.611", "F 1.118 -1.762 2.465", "O -1.489 -0.591 -1.063", "C -2.050 -0.006 -0.100", "C -3.270 0.828 -0.309", "O -1.586 -0.060 1.100", "O 0.358 1.300 -2.246", "O 0.693 0.595 1.935", "O 0.124 2.461 0.272", "H 2.512 -3.441 -0.971", "H 3.825 -0.309 0.641", "H 1.479 -0.021 -2.210", "H -0.347 -1.024 -0.573", "H -2.967 1.886 -0.236", "H -4.001 0.636 0.488", "H -3.707 0.644 -1.298", "H 0.398 1.892 -3.014", "H -0.499 0.841 -2.308", "H 1.649 0.461 1.735", "H 0.400 1.346 1.294", "H 0.211 2.091 -0.639", "H -0.796 2.760 0.337"], "intermediate 3": ["O 0.139 -0.324 2.710", "Si -0.203 -1.159 1.361", "O -1.110 -2.449 1.758", "O 1.132 -1.661 0.595", "O -1.122 -0.243 0.286", "Si -0.870 1.485 -0.389", "F -0.529 2.966 -1.058", "F -2.310 1.288 -1.202", "F -1.607 2.121 0.957", "O 0.685 1.453 0.523", "C 1.927 1.583 0.128", "C 2.920 1.730 1.241", "O 2.259 1.571 -1.066", "O 0.321 -1.911 -2.022", "O -0.013 0.719 -1.853", "O -3.294 -1.298 -0.438", "H 0.535 0.554 2.582", "H -1.909 -2.335 2.296", "H 1.016 -1.869 -0.362", "H 0.948 1.025 -1.829", "H 2.660 2.613 1.845", "H 2.849 0.851 1.901", "H 3.939 1.825 0.848", "H -2.020 -0.682 -0.022", "H -0.458 -2.482 -2.122", "H -3.645 -0.753 -1.162", "H 0.014 -0.278 -1.939", "H 0.918 -2.155 -2.748", "H -3.170 -2.184 -0.818"], "saddle 5": ["O 3.100 -2.719 -0.730", "Si 2.143 -1.403 -0.608", "O 2.728 -0.545 0.679", "O 2.198 -0.580 -2.008", "O 0.625 -1.769 -0.151", "Si -0.582 -0.837 2.180", "F -1.199 -0.329 3.584", "F -1.387 -2.220 1.830", "F 0.688 -1.702 2.780", "O -1.585 -0.591 -0.916", "C -2.141 0.068 -0.025", "C -3.306 0.968 -0.304", "O -1.750 0.064 1.220", "O 0.174 1.213 -2.208", "O 0.578 0.422 1.777", "O 0.154 2.360 0.270", "H 3.008 -3.300 -1.499", "H 3.631 -0.193 0.678", "H 1.513 0.120 -2.161", "H -0.176 -1.377 -0.595", "H -3.011 2.005 -0.078", "H -4.139 0.710 0.367", "H -3.619 0.889 -1.351", "H 0.022 1.726 -3.018", "H -0.605 0.630 -2.104", "H 1.509 0.120 1.552", "H 0.356 1.248 1.148", "H 0.188 2.032 -0.665", "H 0.886 2.991 0.357"], "intermediate 4": ["O -1.638 1.431 -1.223", "Si -0.161 0.810 -0.989", "O 0.897 1.813 -1.712", "O 0.042 0.711 0.644", "O -0.011 -0.683 -1.620", "Si 0.713 -2.098 -1.939", "F 0.728 -3.232 -0.777", "F 1.598 -2.215 -3.296", "F -0.599 -2.801 -2.676", "O -1.891 0.842 2.456", "C -3.122 1.015 2.008", "C -4.161 1.035 3.088", "O -3.384 1.148 0.812", "O 2.353 -1.548 -1.152", "O 2.071 -0.940 1.429", "O 3.318 0.630 -2.331", "H -2.298 1.315 -0.491", "H 1.778 1.459 -1.973", "H 0.766 0.142 1.005", "H -1.206 0.813 1.722", "H -4.110 0.097 3.662", "H -3.942 1.859 3.785", "H -5.161 1.162 2.658", "H 2.808 -0.772 -1.589", "H 2.334 -1.373 -0.168", "H 2.826 -0.511 1.866", "H 1.819 -1.678 2.008", "H 4.103 1.039 -1.932", "H 3.527 0.531 -3.274"], "intermediate 5": ["O 1.950 -2.569 -1.731", "Si 1.637 -1.189 -0.907", "O 1.788 -1.369 0.720", "O 2.747 -0.076 -1.342", "O 0.123 -0.688 -1.162", "Si -1.404 -1.213 -1.511", "F -1.962 0.416 -1.489", "F -0.929 -2.852 -1.555", "F -1.860 -1.313 -3.074", "O -0.313 2.385 -0.979", "C -0.045 2.698 0.273", "C 0.971 3.787 0.421", "O -0.570 2.134 1.234", "O -2.487 -1.515 -0.266", "O -0.057 -1.354 2.737", "O -1.945 0.016 1.784", "H 1.187 -3.162 -1.846", "H 2.647 -1.632 1.085", "H 2.911 0.083 -2.283", "H -0.322 -2.270 2.916", "H 1.958 3.372 0.158", "H 0.995 4.153 1.454", "H 0.760 4.607 -0.279", "H -2.507 -2.436 0.039", "H -0.946 1.621 -1.059", "H 0.608 -1.405 2.007", "H -1.189 -0.562 2.220", "H -2.261 -0.522 0.989", "H -1.484 0.854 1.446"], "saddle 6": ["O -1.498 -0.088 2.019", "Si 0.097 0.224 2.095", "O 0.532 0.276 3.661", "O 0.548 1.632 1.398", "O 0.929 -0.883 1.240", "Si 1.493 -2.322 0.839", "F 0.488 -3.555 0.710", "F 2.756 -2.372 -0.136", "F 2.239 -2.787 2.203", "O -1.824 -0.475 -0.761", "C -1.984 0.642 -1.469", "C -3.212 1.410 -1.084", "O -1.195 0.994 -2.336", "O 1.495 0.196 -2.373", "O 0.453 -1.832 -1.137", "O 2.730 1.562 -0.345", "H -1.859 -0.274 1.128", "H 0.175 -0.376 4.284", "H 0.242 2.476 1.762", "H 0.957 -1.111 -1.644", "H -4.096 0.759 -1.161", "H -3.122 1.718 -0.030", "H -3.329 2.293 -1.723", "H 0.599 0.589 -2.442", "H 1.961 0.730 -1.682", "H -0.990 -0.983 -1.000", "H 0.384 -2.590 -1.740", "H 3.036 2.454 -0.567", "H 1.994 1.693 0.292"]}, "run_times": ["search by a learned potential (OrbMol-v2) plus a model of solvation (29 atoms): 772 s on 32 vCPUs (Intel Xeon).", "convergence of saddles, with the descents to their ends, by B3LYP-D4 in C-PCM water, in PySCF, 15 runs (29 atoms): 156 to 1,935 s each on 16 vCPUs (AMD EPYC).", "relaxation of the lowest candidates by B3LYP-D4 in C-PCM water, in PySCF, 9 runs (29 atoms): 94 to 1,099 s each on 16 vCPUs (AMD EPYC, Intel Xeon).", "vibrations by B3LYP-D4 in C-PCM water, in PySCF, 14 runs (29 atoms): 640 to 947 s each on 32 vCPUs (AMD EPYC, Intel Xeon).", "def2-TZVPD single points in PySCF, in four functionals in SMD water, and in ωB97M-V also in C-PCM and a vacuum, 20 runs (29 atoms): 628 to 1,110 s each on 8 vCPUs (AMD EPYC, Intel Xeon).", "search by a learned potential (OrbMol-v2) plus a model of solvation, 4 runs (11 to 17 atoms): 22 to 685 s each on 16 vCPUs (AMD EPYC, Intel Xeon).", "relaxation of the lowest candidates by B3LYP-D4 in C-PCM water, in PySCF, 5 runs (8 to 17 atoms): 30 to 435 s each on 4 vCPUs (AMD EPYC).", "vibrations by B3LYP-D4 in C-PCM water, in PySCF, 2 runs (12 to 17 atoms): 113 to 131 s each on 16 vCPUs (AMD EPYC).", "search by a learned potential (OrbMol-v2) plus a model of solvation, 2 runs (8 to 9 atoms): 22 to 208 s each on 4 vCPUs (AMD EPYC).", "vibrations by B3LYP-D4 in C-PCM water, in PySCF, 3 runs (8 to 11 atoms): 50 to 181 s each on 4 vCPUs (AMD EPYC).", "def2-TZVPD single points in PySCF, in four functionals in SMD water, and in ωB97M-V also in C-PCM and a vacuum, 5 runs (8 to 17 atoms): 44 to 238 s each on 4 vCPUs (AMD EPYC, Intel Xeon)."]}